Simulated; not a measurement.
{"material": "amorphous SiO₂/largely crystalline HfO₂ with an oxide layer of 50% Eu and 50% Rb", "family": "dipole layers between amorphous silica and largely crystalline hafnia", "design": {"dopant": "Eu", "codopant": "Rb", "share": 50}, "added_cations_1e14_per_cm2": {"Eu": 3.63, "Rb": 3.63}, "method": "Learned potentials made this structure. NEP89 quenched the two films, and PET-MAD relaxed them, and then, with every mass set to 25 u, melted the middle of the stack at 5000 K, held it at 3200 K for 4.5 ps, cooled it to 1400 K in 9 ps and then to 100 K, and relaxed it. r²SCAN in VASP at 420 eV (PAW, Γ point, dipole correction) then relaxed it for up to 12 steps, towards 0.12 eV/Å. Atoms tagged 0 stayed where the potentials put them, and those tagged 2 moved as one body. A threshold shift is the vacuum step of a blank, which is the same stack with a layer of HfO₂, less this stack's. The learned potential is poor for open 4f shells, so it melted Y in place of Eu, and only the DFT relaxation tells the two apart. There Eu is trivalent, with its 4f electrons held in the core, so their levels are left out of the gap. Our DFT code has no PAW file of Eu, Gd or Yb with 4f in the core, so VASP calculated these cells. The undoped ones are our DFT code's.", "check_against_measurements": "This method missed its check: for six elements, differences between mean shifts were 0.32 V off, where 0.25 was allowed and predicting no change gives 0.44. That supports a large change's direction, and not its size. The other quantities are unchecked. No measured shift was compared for Eu. No measured shift was compared for Rb.", "limits": "There is no silicon channel, gate metal or fixed charge, and the layer was put at the interface by hand. The potentials have no explicit long-range electrostatics. PET-MAD's energies favour large dipoles more than r²SCAN's do, so it probably exaggerates differences between layers. The slab's free faces can set its gap. The melt's height is fixed by an assumed volume for each oxide, which the added thickness mostly repeats.", "note": "This is one small glass. Its step scatters from glass to glass by 0.6 to 1.2 V, depending on the layer, so only the mean of many is a prediction. A state's shares are of its weight inside VASP's PAW spheres, and another division would give other shares.", "zero_of_the_shifts": "The blank only adds HfO₂ to HfO₂, which should shift nothing, yet its vacuum step lies 0.26 ± 0.05 V from that of the stack with no layer, for an unknown cause. So the zero of these shifts is unsure by about that much, and those from the blank were mostly more negative than the measured ones.", "threshold_shift_of_all_cells_V": {"mean": -1.35, "standard_error": 0.097, "cells": 124, "mean_from_the_stack_with_no_layer": -1.085}, "r2SCAN": {"vacuum_step_hafnia_less_silica_eV": -0.471, "slab_gap_eV": 3.62, "highest_filled_state_shares": {"Si": 0.02, "O": 0.97, "Hf": 0.0, "Rb": 0.01, "Eu": 0.0}, "lowest_empty_state_shares": {"Si": 0.19, "O": 0.43, "Hf": 0.16, "Rb": 0.04, "Eu": 0.19}, "threshold_shift_V": -1.055, "largest_force_left_eV_per_angstrom": 0.08, "dopants": {"Eu": {"effective_coordination_number": 5.29, "oxygen_bond_angstrom": 2.287, "share_of_its_oxygens_on_Si": 0.21, "share_of_its_oxygens_on_Hf": 0.79}, "Rb": {"effective_coordination_number": 5.9, "oxygen_bond_angstrom": 2.955, "share_of_its_oxygens_on_Si": 0.65, "share_of_its_oxygens_on_Hf": 0.39}}, "Si_O_Si_bridges": 45, "oxygens_on_one_Si": 6, "O_O_bonds": 0}, "structure_from_the_learned_potentials": {"cell_angstrom": [10.5, 10.5, 29.0], "elements": "Si Si O O Si O Si O Si Si O O O O O O Si O O Si O O Si O O O O O Si O O O O Si O O Si Si O O Si O Si Si O O Si Si O O O O O O Si O O O O O O O Si O O Si O Si Si O O Si O O O Hf Hf O Hf Hf O Hf Hf O O O O O O Hf O O O O O O O O O Hf Hf O O O Hf Hf O O O Hf O O O O Hf O Hf O O Hf Hf O Hf Hf Hf Hf O O O O O Hf O Hf O O O O O Hf O O O Hf O Rb O O O Rb Eu Eu O O Eu O Rb Rb O Eu", "tags": "1010111100011110001000011011000000011001111000111010100111000110000100011122122211121221221112212221211211121222212111221211212111222211212111221111111111111111", "positions_angstrom": [[9.747, 6.143, 13.309], [3.743, 7.962, 6.11], [9.828, 7.709, 12.778], [6.683, 7.696, 8.005], [9.768, 4.884, 10.73], [1.298, 7.906, 9.415], [6.59, 9.686, 11.916], [2.704, 5.62, 9.146], [7.82, 4.75, 7.163], [2.595, 2.684, 7.439], [5.491, 1.182, 6.276], [2.608, 0.369, 12.463], [4.072, 6.385, 12.082], [5.409, 0.072, 12.666], [6.401, 9.95, 10.313], [7.615, 5.301, 8.681], [2.109, 6.927, 8.419], [10.08, 1.79, 8.276], [5.925, 6.93, 10.315], [6.416, 6.373, 8.889], [4.412, 10.348, 8.238], [3.906, 3.559, 7.758], [4.159, 0.345, 6.702], [8.098, 9.874, 12.455], [6.224, 8.162, 12.423], [9.396, 4.462, 6.999], [5.641, 4.461, 12.94], [4.299, 0.922, 10.534], [6.806, 7.455, 6.393], [1.114, 6.364, 7.287], [6.284, 1.548, 8.773], [2.072, 2.208, 8.875], [2.573, 7.153, 5.258], [4.028, 4.717, 8.879], [5.128, 5.672, 8.226], [0.246, 3.832, 9.908], [10.158, 7.82, 9.458], [6.64, 1.864, 7.207], [7.368, 5.939, 6.137], [3.053, 4.173, 12.986], [1.044, 1.026, 12.354], [0.034, 5.282, 12.174], [9.57, 9.144, 12.112], [9.496, 8.738, 6.465], [3.752, 9.564, 5.81], [1.523, 3.654, 6.766], [3.986, 10.442, 11.784], [0.57, 2.314, 9.49], [4.402, 4.272, 10.465], [0.493, 5.216, 5.07], [8.366, 4.336, 11.056], [6.892, 3.44, 6.93], [0.818, 2.168, 13.41], [9.544, 8.254, 8.026], [1.056, 6.641, 5.695], [9.796, 6.332, 9.906], [9.633, 8.95, 10.516], [0.609, 1.355, 10.812], [3.296, 7.754, 7.674], [2.926, 1.389, 6.549], [8.011, 1.134, 6.81], [0.16, 10.166, 12.722], [4.273, 4.713, 12.106], [10.473, 7.84, 5.513], [5.292, 7.533, 5.777], [9.605, 1.288, 6.782], [10.063, 10.273, 6.4], [5.356, 0.399, 9.42], [0.107, 3.94, 6.062], [7.954, 8.522, 5.923], [10.096, 2.412, 5.673], [5.003, 7.525, 11.484], [5.376, 2.294, 20.266], [8.288, 5.062, 16.501], [1.916, 3.999, 22.113], [8.635, 0.498, 23.495], [6.901, 9.167, 18.15], [4.634, 7.503, 21.92], [3.388, 0.5, 23.505], [6.049, 2.249, 22.394], [3.01, 0.715, 18.559], [1.934, 9.458, 18.795], [1.623, 2.248, 18.06], [9.886, 4.002, 21.909], [0.456, 0.438, 18.151], [9.885, 0.501, 21.913], [4.684, 2.253, 23.871], [5.857, 9.17, 20.227], [4.634, 0.503, 21.917], [0.802, 5.75, 22.395], [0.354, 7.062, 17.907], [7.206, 2.758, 14.773], [8.523, 9.574, 19.299], [9.883, 7.501, 21.91], [1.915, 7.502, 22.115], [5.805, 0.326, 18.229], [9.933, 2.252, 23.869], [7.493, 9.251, 23.919], [7.492, 5.746, 23.924], [6.918, 4.579, 14.545], [6.049, 9.25, 22.397], [3.286, 5.852, 19.768], [5.61, 7.439, 18.122], [2.242, 2.25, 23.93], [6.985, 5.677, 17.968], [9.711, 0.612, 19.786], [2.879, 3.603, 18.823], [2.243, 9.25, 23.929], [0.557, 9.22, 20.217], [3.387, 7.5, 23.506], [7.164, 0.5, 22.103], [4.634, 4.007, 21.919], [1.914, 0.5, 22.117], [3.328, 9.287, 20.19], [0.802, 2.25, 22.398], [6.051, 6.005, 15.774], [9.58, 6.594, 16.368], [8.176, 7.415, 17.834], [9.934, 9.246, 23.869], [8.638, 7.496, 23.496], [9.71, 3.88, 19.803], [7.491, 2.247, 23.918], [4.672, 0.444, 19.781], [4.419, 7.529, 19.826], [0.801, 9.249, 22.398], [1.763, 5.543, 18.431], [7.165, 4.0, 22.104], [4.505, 8.184, 14.977], [0.515, 5.661, 20.226], [8.642, 2.218, 19.456], [7.161, 7.498, 22.111], [3.387, 4.0, 23.506], [9.933, 5.747, 23.866], [8.637, 3.997, 23.494], [5.793, 5.838, 20.264], [0.64, 2.214, 20.246], [4.684, 5.751, 23.881], [6.961, 9.541, 16.237], [2.241, 5.75, 23.926], [4.602, 4.145, 19.741], [8.206, 5.82, 13.64], [1.861, 2.441, 16.164], [4.686, 9.252, 23.875], [6.047, 5.748, 22.402], [2.909, 7.814, 18.136], [5.026, 1.175, 15.776], [4.011, 8.847, 11.305], [5.523, 4.352, 18.012], [2.377, 5.431, 16.485], [2.122, 7.949, 13.549], [1.628, 3.905, 14.579], [6.714, 8.0, 14.818], [8.386, 5.323, 19.407], [8.935, 7.968, 15.267], [9.519, 7.408, 19.671], [0.156, 5.826, 14.652], [9.19, 0.934, 15.506], [7.042, 2.402, 11.661], [0.364, 3.978, 18.133], [4.099, 6.816, 16.452]]}, "structure_after_r2SCAN": {"cell_angstrom": [10.5, 10.5, 29.0], "elements": "Si Si O O Si O Si O Si Si O O O O O O Si O O Si O O Si O O O O O Si O O O O Si O O Si Si O O Si O Si Si O O Si Si O O O O O O Si O O O O O O O Si O O Si O Si Si O O Si O O O Hf Hf O Hf Hf O Hf Hf O O O O O O Hf O O O O O O O O O Hf Hf O O O Hf Hf O O O Hf O O O O Hf O Hf O O Hf Hf O Hf Hf Hf Hf O O O O O Hf O Hf O O O O O Hf O O O Hf O Rb O O O Rb Eu Eu O O Eu O Rb Rb O Eu", "tags": "1010111100011110001000011011000000011001111000111010100111000110000100011122122211121221221112212221211211121222212111221211212111222211212111221111111111111111", "positions_angstrom": [[9.652, 6.066, 13.242], [3.743, 7.962, 6.11], [9.705, 7.618, 12.696], [6.683, 7.696, 8.005], [9.744, 4.84, 10.669], [1.285, 7.9, 9.416], [6.54, 9.669, 11.913], [2.708, 5.626, 9.143], [7.82, 4.75, 7.163], [2.595, 2.684, 7.439], [5.491, 1.182, 6.276], [2.549, 0.33, 12.404], [4.021, 6.337, 11.997], [5.343, 0.029, 12.659], [6.38, 9.953, 10.31], [7.615, 5.301, 8.681], [2.109, 6.927, 8.419], [10.08, 1.79, 8.276], [5.924, 6.917, 10.309], [6.416, 6.373, 8.889], [4.412, 10.348, 8.238], [3.906, 3.559, 7.758], [4.159, 0.345, 6.702], [8.052, 9.836, 12.444], [6.173, 8.137, 12.371], [9.396, 4.462, 6.999], [5.602, 4.43, 12.89], [4.284, 0.925, 10.527], [6.806, 7.455, 6.393], [1.114, 6.364, 7.287], [6.284, 1.548, 8.773], [2.072, 2.208, 8.875], [2.573, 7.153, 5.258], [4.028, 4.717, 8.879], [5.128, 5.672, 8.226], [0.254, 3.796, 9.895], [10.142, 7.791, 9.446], [6.64, 1.864, 7.207], [7.368, 5.939, 6.137], [2.998, 4.102, 12.91], [0.971, 0.915, 12.289], [-0.024, 5.228, 12.12], [9.488, 9.072, 12.075], [9.496, 8.738, 6.465], [3.752, 9.564, 5.81], [1.523, 3.654, 6.766], [3.941, 10.415, 11.749], [0.572, 2.282, 9.485], [4.392, 4.231, 10.434], [0.493, 5.216, 5.07], [8.337, 4.275, 10.96], [6.892, 3.44, 6.93], [0.641, 2.048, 13.32], [9.544, 8.254, 8.026], [1.056, 6.641, 5.695], [9.803, 6.29, 9.855], [9.55, 8.904, 10.478], [0.576, 1.256, 10.744], [3.296, 7.754, 7.674], [2.926, 1.389, 6.549], [8.011, 1.134, 6.81], [0.136, 10.035, 12.655], [4.234, 4.667, 12.066], [10.473, 7.84, 5.513], [5.292, 7.533, 5.777], [9.605, 1.288, 6.782], [10.063, 10.273, 6.4], [5.349, 0.406, 9.42], [0.107, 3.94, 6.062], [7.954, 8.522, 5.923], [10.096, 2.412, 5.673], [4.952, 7.496, 11.445], [5.149, 1.977, 20.079], [8.131, 4.811, 16.288], [1.664, 3.671, 21.917], [8.383, 0.17, 23.299], [6.673, 8.885, 17.998], [4.382, 7.176, 21.723], [3.137, 0.172, 23.308], [5.798, 1.922, 22.198], [2.797, 0.426, 18.43], [1.735, 9.183, 18.648], [1.437, 1.923, 17.891], [9.634, 3.674, 21.713], [0.258, 0.139, 17.973], [9.633, 0.173, 21.716], [4.433, 1.925, 23.675], [5.626, 8.849, 20.042], [4.382, 0.176, 21.721], [0.55, 5.422, 22.198], [0.188, 6.733, 17.753], [7.158, 2.543, 14.532], [8.294, 9.294, 19.109], [9.632, 7.173, 21.714], [1.663, 7.174, 21.918], [5.554, 0.011, 18.064], [9.681, 1.925, 23.673], [7.241, 8.923, 23.722], [7.24, 5.418, 23.728], [6.911, 4.382, 14.484], [5.798, 8.922, 22.2], [3.098, 5.56, 19.512], [5.405, 7.146, 17.953], [1.99, 1.922, 23.734], [6.757, 5.385, 17.776], [9.506, 0.293, 19.602], [2.668, 3.283, 18.685], [1.991, 8.923, 23.733], [0.327, 8.933, 20.041], [3.135, 7.172, 23.31], [6.912, 0.172, 21.907], [4.383, 3.68, 21.723], [1.662, 0.172, 21.92], [3.1, 8.978, 20.044], [0.55, 1.922, 22.202], [5.893, 5.731, 15.684], [9.405, 6.397, 16.235], [7.935, 7.126, 17.617], [9.682, 8.918, 23.673], [8.386, 7.169, 23.3], [9.479, 3.534, 19.613], [7.239, 1.92, 23.722], [4.443, 0.135, 19.616], [4.197, 7.241, 19.638], [0.549, 8.921, 22.202], [1.536, 5.155, 18.296], [6.913, 3.672, 21.908], [4.355, 7.926, 14.732], [0.303, 5.297, 20.045], [8.433, 1.885, 19.25], [6.909, 7.17, 21.915], [3.135, 3.672, 23.309], [9.681, 5.42, 23.67], [8.386, 3.67, 23.298], [5.573, 5.523, 20.063], [0.404, 1.893, 20.067], [4.432, 5.423, 23.685], [6.798, 9.324, 16.112], [1.989, 5.423, 23.729], [4.407, 3.83, 19.549], [8.113, 5.716, 13.567], [1.791, 2.14, 16.03], [4.434, 8.925, 23.679], [5.795, 5.42, 22.206], [2.737, 7.626, 17.934], [4.925, 1.115, 15.695], [3.971, 8.824, 11.246], [5.353, 4.004, 17.83], [2.169, 5.105, 16.368], [2.012, 7.837, 13.327], [1.506, 3.749, 14.507], [6.607, 7.755, 14.693], [8.188, 4.978, 19.16], [8.903, 7.853, 15.179], [9.28, 7.099, 19.5], [0.052, 5.719, 14.576], [9.033, 0.616, 15.399], [6.995, 2.358, 11.628], [0.158, 3.614, 17.954], [3.876, 6.56, 16.256]]}, "run_times": ["melt and quench of 2 cells with the learned potential PET-MAD, 64 runs (160 atoms): 1,997 to 6,272 s each on 4 vCPUs (AMD EPYC, Intel Xeon).", "r²SCAN relaxation in VASP, 124 runs (160 atoms): 859 to 5,820 s each on 16 vCPUs (AMD EPYC, Intel Xeon).", "HSE06 single point in VASP, 4 runs (160 atoms): 1,174 to 1,704 s each on 16 vCPUs (AMD EPYC).", "r²SCAN relaxation in VASP, with no result as it passed its time limit: 24,004 s on 16 vCPUs (AMD EPYC)."]}